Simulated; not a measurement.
{"formula": "SrPdBN", "space_group": "P4/nmm", "property": "orbital make-up of the electronic states", "method": {"name": "r²SCAN, with Löwdin's projections of the states", "program": "our DFT code", "known_error": "In our tests on 61 crystals, our DFT code and VASP agreed within 0.05 eV on a centre and 1 point on a share nine times in ten, but another choice of orbitals often changes a share by 10 to 60% of itself, and typically moves a centre by 0.1 eV, or by 0.3 for an early metal's d and 0.7 for a metal's p."}, "notes": ["Our DFT code projects the states on free atoms' orbitals, made orthogonal by Löwdin's method, and our own script averages over energy, so counts and shares are approximate.", "A shell's centre is the mean energy of the middle 80% of its filled states, over all its element's atoms, and its marks are the means around their 10% and 90% points. Its count includes its share of the bonds, so a formally empty shell has one too.", "What a shell has below the lowest energy that is counted, as in the 2s bands of N, O and F, is left out, so its count can be short.", "Energies are from the Fermi level, and states are counted down to −12 eV. A shell may have gaps between its marks, so its centre is a mean and needn't be a level. Weight in a distant band can pull a mark far out, and the centre too.", "Densities of states are of both spins, and are converged to about 5%, except beside narrow peaks and in dips. Those at the Fermi level are averaged over about 0.1 eV, so beside a steep edge they take in its tail.", "The rest of the states lies in shells that aren't named, such as most elements' outer s, or in no orbital, as between the atoms. Most metals' empty p shells aren't projected on, so their neighbours' counts and shares take in part of that weight.", "The empty d shell of Sr is projected on for the shares, and not for the counts.", "The d shell of Sr is wide enough to take in part of the neighbours' states, so its weight at the Fermi level can be too high."], "caution": "The crystal's structure or ground state is in some doubt; see the notes after the results.", "values": {"filled_shells": {"Pd 4d": {"electrons_per_atom": 9.2, "centre_eV": -3.7, "lower_mark_eV": -6.0, "upper_mark_eV": -2.2}, "B 2p": {"electrons_per_atom": 2.0, "centre_eV": -5.09, "lower_mark_eV": -7.0, "upper_mark_eV": -2.7}, "N 2p": {"electrons_per_atom": 4.4, "centre_eV": -4.1, "lower_mark_eV": -6.2, "upper_mark_eV": -2.3}}, "states_at_the_fermi_level_per_eV_per_atom": 0.048, "mean_states_per_eV_per_atom_in_ranges_from_the_fermi_level": {"−1.5 to 0 eV": 0.11, "−0.3 to 0 eV": 0.084, "0 to 0.3 eV": 0.041, "0 to 1.5 eV": 0.24}, "shares_at_the_fermi_level_percent": {"Sr 4d": 33, "Pd 4d": 20, "B 2p": 16, "N 2p": 7, "the rest": 23}, "states_at_the_fermi_level_per_eV_per_atom_of_its_element": {"Sr 4d": 0.063, "Pd 4d": 0.038, "B 2p": 0.031, "N 2p": 0.014}}, "structure": {"origin_choice": 2, "cell": {"a": 3.892, "c": 7.822}, "sites": [["Sr", "2c", 0.25, 0.25, 0.3333], ["Pd", "2a", 0.75, 0.25, 0], ["B", "2c", 0.25, 0.25, 0.8415], ["N", "2c", 0.25, 0.25, 0.6677]], "relaxed_in": "r²SCAN", "starting_structure": "a calculated one from the Alexandria database"}, "ground_state": {"method": "r²SCAN", "program": "our DFT code", "energy_above_hull_meV_per_atom": 17, "magnetic_order": "none"}, "notes_on_the_results": {"notes": ["Within 1.5 eV of the Fermi level the density of states, per eV and atom and averaged over about 0.1 eV, is highest (0.38) at +0.70 eV. Within 1.5 eV of the Fermi level it is lowest (0.030) at +0.05 eV.", "The remaining notes are on the crystal's structure and ground state.", "The ground state's bands, in r²SCAN, touch or overlap only slightly, and that functional can close a real gap."]}, "run_times": {"this_property": ["Our DFT code, r²SCAN single point with density of states, 2 runs (8 atoms, 405 k-points, 2,601-point k-mesh for the density of states): 8 to 9 s each on 16 vCPUs (AMD EPYC).", "Of these, the runs added for the analysis of the shells (methods run: r²SCAN) used 2.1 vCPU-minutes.", "Of these, the runs added for the analysis of the Fermi level (methods run: r²SCAN) used 2.4 vCPU-minutes.", "A calculation may also rest on runs that weren't added for it."]}}